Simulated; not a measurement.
{"property": "hyperfine couplings of a paramagnetic defect, as ESR and ENDOR would see them", "host": "zinc-blende GaAs", "formula": "GaAs", "defect": "Ga on a site of As next to Ga on a site of As", "symbol": "Ga_As–Ga_As", "charge": 0, "spin_S": "1", "method": "Every coupling is calculated by DFT, and not measured, in the plane-wave PAW program VASP 6.6.1 (a patched build), with the tensors as in Szász, Hornos, Marsman and Gali (Phys. Rev. B 88, 075202). Each is under its method's name: the screened hybrid HSE06; DD-PBE0, an unscreened hybrid with a share of 1/ε∞ = 0.086 of exact exchange (with ε∞ from r²SCAN in our DFT code); the meta-GGA r²SCAN; or the GGA PBEsol. With less exact exchange a trapped carrier tends to spread further. The cell has 216 sites, on r²SCAN's lattice from our DFT code, with one mean-value k-point, a cutoff of 280 eV and the PAW files As_GW and Ga_GW. The starting structure and the spin came from an earlier search over sites, shapes and spins, in r²SCAN and HSE06 in our DFT code. HSE06 relaxed it at that spin, aiming at forces under 0.05 eV/Å. Each method was then made self-consistent at that one structure and spin, from HSE06's orbitals. To show the one k-point's error, which is probably smaller in the hybrids, PBEsol was also run on a 2×2×2 Monkhorst–Pack mesh. It leaves out the frozen core's polarisation at As and Ga. No quadrupole coupling is given for Ga, as the field gradient there depends too much on the PAW file or on spin–orbit coupling. No zero-field splitting is given, since this method can't give one for spins on heavier atoms or on separate anions. The calculation is scalar-relativistic, with no spin–orbit coupling, and so has no g shift and no orbital term. It has no vibrations either. Nuclear spins, moments and abundances are from EasySpin's table, after Stone (IAEA INDC(NDS)-0658 and 0650).", "lab_check": "For nuclei other than transition-metal guests' own, the method passed its check against 73 measured couplings of 45 centres: HSE06's median error in a coupling's size was 7%, with 65 within 30%. DD-PBE0's was 7%, r²SCAN's 10% and PBEsol's 19%. HSE06's median error in 16 measured quadrupole couplings' sizes was 8%, and 58 of 71 centres had the point group of their source's model. Signs weren't checked, and many of the measured values were read from abstracts or from others' tables. Another 8 measured centres have no finished calculation.", "known_error": "In tests in HSE06 on a few centres, the largest coupling of the atom with the most spin changed by up to 7% in a cell twice as large (5 centres, in SiC, AlN, Si₃N₄ and HfO₂), by up to 3% with a higher cutoff and finer grids (9 centres), and by under 1% when relaxed further (10). In the first two of those tests, weaker couplings changed by up to 11% and 6%. All of those were at the Γ point. For five more centres in smaller cells of InGaZnO₄, In₂O₃ and ZnO, three of them at a mean-value point, the higher cutoff and finer grids changed none by over 4%. In narrower gaps the spin reaches further, and the errors are larger: for Se⁺ in Si, in PBEsol, 512 sites on a mesh changed the nearest Si's coupling by about 20%, and a weaker one by over a factor of two. Each PAW file was tested on a few small radicals or free ions, against all-electron X2C in PySCF in the same functional, with the coupling's operator by our own code. Each isotope below has VASP's error in a for the worst test with s-like spin, and for the worst with pure p or d spin, whose a comes from polarisation alone, where there was such a test. Those errors are percentages of the all-electron HSE06 value, and a positive one lies on the side away from zero. With p or d spin, much of r²SCAN's and PBEsol's difference from HSE06 in a is this error in the core's treatment, so b and the atoms' spins compare the functionals more fairly. The field gradients weren't tested in that way. Quadrupole couplings of B, Zn, Ga, Ge and In may be somewhat off. Searching 61 defects again, with three times the random moves, found a lower state at 7 of their 183 stable charges (4%).", "definitions": "Couplings are for H = S·A·I, with the state's whole spin S, and include the sign of the isotope's magnetic moment. The isotropic part a is the contact term. The axial part b is half of the dipolar principal value of largest size, so an axial tensor has a + 2b along its axis and a − b across it. At g = 2, 28.0 MHz splits a line by 1 mT. Vzz is the electric field gradient's principal value of largest size, and η is |Vxx − Vyy|/|Vzz|. In the methods other than HSE06, b and Vzz are from the principal values whose axes lie nearest to HSE06's. An atom's spin is the net spin, in electrons, of all the space that is nearer to it than to any other atom, so a vacancy's is shared among its neighbours. The parts by angular momentum are those within its PAW sphere, which misses much of a diffuse orbital and can take in some of a neighbour's. Places are in Å from the defect's middle. They and the axes are in the Cartesian frame of the primitive cell below. A small v is a vacancy.", "notes": ["Another state, with S = 0, was relaxed too, and in HSE06 lies 0.05 eV below this one, which is too close to tell which is the ground state.", "In PBEsol and PBEsol on the mesh a level is partly filled, or a filled one lies above an empty one, so there the state isn't a gapped ground state at this spin."], "structure_in_HSE06": {"in_words": "One Ga lies on a 4-fold site of As, with 4 Ga at 2.40 to 2.57 Å. One Ga lies on a 4-fold site of As, with 4 Ga at 2.40 to 2.57 Å. Those two atoms are 3.59 Å apart.", "atoms_as_element_x_y_z_spin": ["Ga -1.27 -1.27 0.00 0.25", "Ga 1.27 1.27 0.00 0.25", "Ga -0.01 -2.74 1.42 0.02", "Ga 2.73 0.01 1.42 0.02", "Ga -0.13 0.13 -1.76 0.03", "Ga 2.60 2.79 -1.56 0.03", "Ga -2.80 -2.60 -1.56 0.03", "Ga -2.94 0.12 1.37 0.22", "Ga -0.12 2.94 1.37 0.22"]}, "spin_on_all_atoms_by_element": {"HSE06": {"As": 0.73, "Ga": 1.27}, "DD-PBE0": {"As": 0.81, "Ga": 1.19}, "r²SCAN": {"As": 0.79, "Ga": 1.21}, "PBEsol": {"As": 0.88, "Ga": 1.12}, "PBEsol on the mesh": {"As": 0.92, "Ga": 1.08}}, "isotopes": {"⁶⁹Ga": {"I": "3/2", "γ/2π_MHz/T": 10.248, "Q_barn": 0.171, "natural_abundance_percent": 60.108, "tests_on_radicals": {"with s-like spin": {"all_electron_a_in_HSE06_MHz": 1783, "VASP's_error_percent": {"HSE06": 1, "r²SCAN": -4, "PBEsol": 1}}, "with pure p spin": {"all_electron_a_in_HSE06_MHz": -310, "VASP's_error_percent": {"HSE06": 6, "r²SCAN": 39, "PBEsol": 2}}, "VASP's_error_in_b_in_HSE06_percent": 3}}, "⁷⁵As": {"I": "3/2", "γ/2π_MHz/T": 7.315, "Q_barn": 0.314, "natural_abundance_percent": 100.0, "tests_on_radicals": {"with s-like spin": {"all_electron_a_in_HSE06_MHz": 1127, "VASP's_error_percent": {"HSE06": 2, "r²SCAN": -3, "PBEsol": 3}}, "with pure p spin": {"all_electron_a_in_HSE06_MHz": -25.0, "VASP's_error_percent": {"HSE06": 43, "r²SCAN": 218, "PBEsol": -30}}, "VASP's_error_in_b_in_HSE06_percent": 1}}}, "about_the_shells": "No symmetry was imposed on the runs. The approximate point group has those of the crystal's operations that keep the nearby atoms within 0.07 Å (0.2 Å in a flexible network, if its bonds match), and the main spins and their couplings within 15%, in HSE06 or on a mesh if one was run. Spins and tensors are averaged over it, since the supercell and its k-point often have less symmetry than the defect. Where they split like nuclei by more than that, the group found is too low. A shell is the nuclei of one element that lie about as far from the defect's middle and whose principal values match within about 5% of the largest, by symmetry or by chance. Its values are their mean, and its place, neighbours and axis are those of one of them. Only the defect's own atoms, those with the most spin and the most strongly coupled are given, and none that lies nearly as close to the defect's image in the next cell. The values are for one frozen structure, whose spin can be gathered on fewer atoms than ESR finds. A real centre that hops or tunnels between like distortions shows their average, and one on another of the host's sites may differ.", "approximate_point_group": "Cs", "shells": [{"nucleus": "⁶⁹Ga", "count": 2, "role": "the defect's own and the one with the most spin in HSE06", "place_Å": "-1.27 -1.27 0.00", "neighbours": "4 Ga at 2.40 to 2.57 Å", "spin_on_each_atom": {"HSE06": 0.249, "DD-PBE0": 0.223, "r²SCAN": 0.232, "PBEsol": 0.197, "PBEsol on the mesh": 0.188}, "spin_in_its_sphere_in_HSE06": {"s": -0.001, "p": 0.205, "d": 0.011}, "isotropic_a_MHz": {"DD-PBE0": -31.6, "PBEsol": -10.9, "PBEsol on the mesh": -8.47}, "axial_b_MHz": {"HSE06": 40.3, "DD-PBE0": 35.8, "r²SCAN": 39.1, "PBEsol": 31.0, "PBEsol on the mesh": 25.7}, "principal_values_in_HSE06_MHz": [-86.6, -86.0, 34.6], "axis_of_b_in_HSE06": "-0.56 0.63 0.54"}, {"nucleus": "⁶⁹Ga", "count": 2, "place_Å": "-2.94 0.12 1.37", "from_the_nearest_atom_with_the_most_spin_Å": 2.57, "neighbours": "3 As at 2.44 to 2.45 Å and 1 Ga at 2.57 Å", "spin_on_each_atom": {"HSE06": 0.222, "DD-PBE0": 0.196, "r²SCAN": 0.205, "PBEsol": 0.173, "PBEsol on the mesh": 0.147}, "spin_in_its_sphere_in_HSE06": {"s": 0.025, "p": 0.164, "d": 0.013}, "isotropic_a_MHz": {"HSE06": 163, "DD-PBE0": 150, "r²SCAN": 139, "PBEsol": 146, "PBEsol on the mesh": 121}, "axial_b_MHz": {"HSE06": 34.7, "DD-PBE0": 30.4, "r²SCAN": 33.4, "PBEsol": 26.0, "PBEsol on the mesh": 21.8}, "principal_values_in_HSE06_MHz": [233, 129, 128], "axis_of_b_in_HSE06": "0.59 -0.56 -0.59"}, {"nucleus": "⁷⁵As", "count": 1, "place_Å": "-1.46 1.46 2.79", "from_the_nearest_atom_with_the_most_spin_Å": 3.91, "neighbours": "4 Ga at 2.45 to 2.47 Å", "spin_on_each_atom": {"HSE06": 0.119, "DD-PBE0": 0.114, "r²SCAN": 0.114, "PBEsol": 0.108, "PBEsol on the mesh": 0.087}, "spin_in_its_sphere_in_HSE06": {"s": 0.004, "p": 0.062, "d": 0.002}, "isotropic_a_MHz": {"HSE06": 38.6, "DD-PBE0": 32.1, "r²SCAN": 45.8, "PBEsol": 31.8, "PBEsol on the mesh": 37.9}, "axial_b_MHz": {"HSE06": -11.0, "DD-PBE0": -10.5, "r²SCAN": -10.7, "PBEsol": -9.72, "PBEsol on the mesh": -7.22}, "principal_values_in_HSE06_MHz": [56.8, 42.3, 16.7], "axis_of_b_in_HSE06": "0.64 -0.64 0.42", "quadrupole_coupling_eQVzz/h_MHz": {"HSE06": 19.2, "DD-PBE0": 18.5, "r²SCAN": 17.7, "PBEsol": 17.1, "PBEsol on the mesh": 25.3}, "η_in_HSE06": 0.46}, {"nucleus": "⁶⁹Ga", "count": 1, "place_Å": "-2.90 2.90 4.18", "from_the_nearest_atom_with_the_most_spin_Å": 6.13, "neighbours": "4 As at 2.45 to 2.47 Å", "spin_on_each_atom": {"HSE06": 0.039, "DD-PBE0": 0.037, "r²SCAN": 0.038, "PBEsol": 0.036, "PBEsol on the mesh": 0.037}, "spin_in_its_sphere_in_HSE06": {"s": 0.004, "p": 0.027, "d": 0.007}, "isotropic_a_MHz": {"HSE06": 26.3, "DD-PBE0": 25.6, "r²SCAN": 27.2, "PBEsol": 28.1, "PBEsol on the mesh": 44.2}, "axial_b_MHz": {"HSE06": 6.45, "DD-PBE0": 6.01, "r²SCAN": 6.44, "PBEsol": 5.43, "PBEsol on the mesh": 5.45}, "principal_values_in_HSE06_MHz": [39.2, 20.1, 19.5], "axis_of_b_in_HSE06": "-0.57 0.57 0.59"}, {"nucleus": "⁷⁵As", "count": 2, "place_Å": "4.18 -1.36 -0.06", "from_the_nearest_atom_with_the_most_spin_Å": 3.92, "neighbours": "4 Ga at 2.45 to 2.48 Å", "spin_on_each_atom": {"HSE06": 0.037, "DD-PBE0": 0.038, "r²SCAN": 0.039, "PBEsol": 0.036, "PBEsol on the mesh": 0.041}, "spin_in_its_sphere_in_HSE06": {"s": 0.002, "p": 0.02}, "isotropic_a_MHz": {"HSE06": 19.7, "DD-PBE0": 16.9, "r²SCAN": 22.0, "PBEsol": 16.3, "PBEsol on the mesh": 14.8}, "axial_b_MHz": {"HSE06": 6.97, "DD-PBE0": 6.91, "r²SCAN": 7.32, "PBEsol": 6.58, "PBEsol on the mesh": 7.15}, "principal_values_in_HSE06_MHz": [33.7, 13.0, 12.5], "axis_of_b_in_HSE06": "0.64 -0.59 -0.50", "quadrupole_coupling_eQVzz/h_MHz": {"HSE06": 9.23, "DD-PBE0": 9.83, "r²SCAN": 9.5, "PBEsol": 10.4, "PBEsol on the mesh": 7.32}, "η_in_HSE06": 0.8}, {"nucleus": "⁷⁵As", "count": 1, "place_Å": "1.37 -1.37 -2.99", "from_the_nearest_atom_with_the_most_spin_Å": 3.98, "neighbours": "4 Ga at 2.45 to 2.47 Å", "spin_on_each_atom": {"HSE06": 0.05, "DD-PBE0": 0.051, "r²SCAN": 0.052, "PBEsol": 0.051, "PBEsol on the mesh": 0.044}, "spin_in_its_sphere_in_HSE06": {"s": 0.002, "p": 0.029}, "isotropic_a_MHz": {"HSE06": 12.7, "DD-PBE0": 10.1, "r²SCAN": 16.9, "PBEsol": 10.8, "PBEsol on the mesh": 15.3}, "axial_b_MHz": {"HSE06": 9.36, "DD-PBE0": 9.34, "r²SCAN": 9.82, "PBEsol": 9.06, "PBEsol on the mesh": 7.62}, "principal_values_in_HSE06_MHz": [31.4, 3.8, 2.81], "axis_of_b_in_HSE06": "-0.50 0.50 0.70", "quadrupole_coupling_eQVzz/h_MHz": {"HSE06": -4.51, "DD-PBE0": -5.7, "r²SCAN": -5.63, "PBEsol": -7.61, "PBEsol on the mesh": -6.01}, "η_in_HSE06": 0.87}, {"nucleus": "⁷⁵As", "count": 2, "place_Å": "-4.32 1.49 -0.12", "from_the_nearest_atom_with_the_most_spin_Å": 4.11, "neighbours": "4 Ga at 2.44 to 2.46 Å", "spin_on_each_atom": {"HSE06": 0.04, "DD-PBE0": 0.038, "r²SCAN": 0.039, "PBEsol": 0.036, "PBEsol on the mesh": 0.041}, "spin_in_its_sphere_in_HSE06": {"s": 0.002, "p": 0.02, "d": 0.001}, "isotropic_a_MHz": {"HSE06": 15.0, "DD-PBE0": 13.9, "r²SCAN": 18.9, "PBEsol": 14.2, "PBEsol on the mesh": 11.1}, "axial_b_MHz": {"HSE06": 7.42, "DD-PBE0": 7.08, "r²SCAN": 7.4, "PBEsol": 6.46, "PBEsol on the mesh": 7.24}, "principal_values_in_HSE06_MHz": [29.8, 8.3, 6.76], "axis_of_b_in_HSE06": "0.72 -0.69 0.07", "quadrupole_coupling_eQVzz/h_MHz": {"HSE06": 15.8, "DD-PBE0": 14.8, "r²SCAN": 14.7, "PBEsol": 13.6, "PBEsol on the mesh": 12.4}, "η_in_HSE06": 0.38}, {"nucleus": "⁶⁹Ga", "count": 2, "place_Å": "-2.80 -2.60 -1.56", "from_the_nearest_atom_with_the_most_spin_Å": 2.56, "neighbours": "3 As at 2.44 to 2.52 Å and 1 Ga at 2.56 Å", "spin_on_each_atom": {"HSE06": 0.03, "DD-PBE0": 0.029, "r²SCAN": 0.027, "PBEsol": 0.028, "PBEsol on the mesh": 0.024}, "spin_in_its_sphere_in_HSE06": {"s": 0.003, "p": 0.015, "d": 0.005}, "isotropic_a_MHz": {"HSE06": 21.0, "DD-PBE0": 20.3, "r²SCAN": 23.1, "PBEsol": 21.6, "PBEsol on the mesh": 18.5}, "axial_b_MHz": {"HSE06": 4.02, "DD-PBE0": 3.68, "r²SCAN": 3.69, "PBEsol": 3.34, "PBEsol on the mesh": 2.61}, "principal_values_in_HSE06_MHz": [29.1, 17.7, 16.3], "axis_of_b_in_HSE06": "0.60 0.53 0.60"}], "agreement_between_methods": {"about": "Each is against HSE06. The overlap is 1 − Σ|s − s′|/Σ(|s| + |s′|) over all atoms, and is 1 where their spins are the same. The counts and the mean are over the shells above that have a principal value of 5 MHz or more in HSE06, and the mean is of the changes' sizes, in the principal value whose axis lies nearest to that of HSE06's largest.", "DD-PBE0": {"overlap_of_the_atoms'_spins": 0.94, "shells_with_the_same_sign_of_a": "8 of 8", "same_strongest_shell": true, "mean_change_in_the_largest_principal_value_percent": 9}, "r²SCAN": {"overlap_of_the_atoms'_spins": 0.96, "shells_with_the_same_sign_of_a": "8 of 8", "same_strongest_shell": true, "mean_change_in_the_largest_principal_value_percent": 11}, "PBEsol": {"overlap_of_the_atoms'_spins": 0.88, "shells_with_the_same_sign_of_a": "8 of 8", "same_strongest_shell": true, "mean_change_in_the_largest_principal_value_percent": 14}}, "host_crystal": {"space_group": "F-43m", "primitive_cell_Å": ["2.8340 -2.8341 0.0000", "-2.8340 0.0000 -2.8340", "2.8340 2.8341 0.0000"], "supercell_matrix": [[3, 6, 3], [3, 0, 3], [3, 0, -3]], "nearest_image_Å": 17}, "run_times": ["a rough start in PBEsol or PBEsol+U, an HSE06 relaxation, and the couplings in HSE06 and then in the three other methods, and in PBEsol on a mesh, in VASP (216 atoms): 6,361 s on 32 vCPUs (Intel Xeon).", "a rough start in PBEsol or PBEsol+U and an HSE06 relaxation of the other state, in VASP (216 atoms): 7,739 s on 32 vCPUs (AMD EPYC)."]}